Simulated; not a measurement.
{"formula": "Ag2FeSbO6", "space_group": "P2_1/c", "property": "Bader charges", "method": {"name": "r²SCAN+U (U = 2.5 eV on Fe), with Bader's analysis of the density", "program": "our DFT code", "known_error": "In our tests on over 100 crystals, our DFT code's and VASP's mean charges of an element differed by 0.01 e in the median, and by about 0.3 e at most, in perchlorates, where our DFT code's match a calculation with all the electrons."}, "notes": ["Sites are numbered by element in the order of the structure's list, and are given only where an element's atoms differ by 0.05 e or more.", "A Bader charge is not an oxidation state: in a salt it's usually smaller, and in an alloy it also counts how the atoms share the space.", "Our own script averages the atoms' charges, and gives any maximum of the density on a bond between two like atoms of a non-metal or metalloid to those atoms.", "The values leave out spin–orbit coupling.", "The remaining notes are on the crystal's structure and ground state.", "r²SCAN+U can choose the wrong magnetic order, or give one to a crystal that really has none."], "caution": "The crystal's structure or ground state is in some doubt; see the notes after the results.", "values": {"mean_charges_e": {"Ag": 0.99, "Fe": 1.97, "Sb": 3.03, "O": -1.16}, "charges_of_unlike_sites_e": {"O1": -1.13, "O2": -1.2, "O3": -1.17}, "mean_basin_volumes_Å3": {"Ag": 14.4, "Fe": 7.8, "Sb": 8.9, "O": 11.7}}, "structure": {"cell": {"a": 5.356, "b": 5.482, "c": 9.44, "beta": 123.49}, "sites": [["Ag", "4e", 0.231, 0.0642, 0.7209], ["Fe", "2a", 0, 0, 0], ["Sb", "2d", 0.5, 0, 0.5], ["O", "4e", 0.1407, 0.047, 0.2561], ["O", "4e", 0.2714, 0.7136, 0.0595], ["O", "4e", 0.3576, 0.219, 0.067]], "relaxed_in": "r²SCAN+U (U = 2.5 eV on Fe)", "starting_structure": "a calculated one from the Open Quantum Materials Database"}, "ground_state": {"method": "r²SCAN+U", "program": "our DFT code", "energy_above_hull_meV_per_atom": 135, "magnetic_order": "antiferromagnetic"}, "notes_on_the_results": {"notes": ["The remaining notes are on the crystal's structure and ground state.", "The crystal has moments on Ag, which has no U, and in our tests on such compounds the gap in r²SCAN+U was typically a third of HSE06's."]}, "run_times": {"this_property": ["Our DFT code, r²SCAN+U single point with Bader charges (40 atoms, 96 k-points, spin-polarised): 66 s on 16 vCPUs (AMD EPYC)."]}}